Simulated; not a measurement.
{"formula": "Rb2NaAlF6", "space_group": "Fm-3m", "property": "Seebeck coefficient against doping and temperature", "of": {"carriers": "electrons"}, "method": {"name": "Boltzmann equation at a constant relaxation time, on HSE06's bands with spin–orbit coupling, as our own script fitted them to its levels and r²SCAN's", "program": "The DFT code and BoltzTraP2 26.3.1", "known_error": "In our only tests with gaps over 1 eV in r²SCAN, on three oxides and TiCoSb, whose gaps reach 2.2 eV, it fell short of all 14 measured coefficients, typically by a third."}, "notes": ["BoltzTraP2 interpolated the bands from 37 k-points that symmetry leaves distinct, and misses further points near the edges by about 1 meV.", "Each mass is that of one parabolic band with as many electrons and the same conductivity or Seebeck coefficient.", "While one sign of carrier conducts, the coefficient depends on how the relaxation time changes with energy, and not on its length. The second set of values has scattering in proportion to the density of states, which in doped crystals missed measurements by more, nearly always falling short, and sometimes had the wrong sign.", "The highest power factor is sought among the dopings of 10¹⁷ to 10²¹ per cm³ that give the coefficient the carriers' own sign, and leave the Fermi level within 0.5 eV of the gap.", "Doping only moves the Fermi level in the static crystal's bands, which is crude at 10²¹ per cm³. Phonon drag and polarons are left out, and whether the crystal can be so doped or so heated isn't calculated.", "The remaining notes are on the crystal's structure and ground state.", "The gap of a halide in r²SCAN is typically 25 to 35% too narrow, by our tests."], "caution": "Some of these results are doubtful; see the notes after them.", "values": {"net_doping_per_cm3": [1e+18, 1e+19, 1e+20, 1e+21], "seebeck_coefficient_microvolt_per_K": {"300 K": [-402, -211, -67, null], "600 K": [-491, -296, -122, null], "900 K": [-544, -348, -164, null]}, "seebeck_coefficient_with_scattering_by_density_of_states_microvolt_per_K": {"300 K": [-354, -170, -44, null], "600 K": [-444, -251, -88, null], "900 K": [-497, -301, -124, null]}, "conductivity_over_relaxation_time_1e18_per_ohm_m_s": {"300 K": [0.057, 0.57, 5.5, null], "600 K": [0.056, 0.56, 5.5, null], "900 K": [0.055, 0.55, 5.4, null]}, "fermi_level_above_the_conduction_band_bottom_eV": {"300 K": [-0.06, 0.01, 0.15, null], "600 K": [-0.17, -0.04, 0.14, null], "900 K": [-0.3, -0.11, 0.12, null]}, "conductivity_mass_in_electron_masses": {"300 K": [0.49, 0.5, 0.51, null], "600 K": [0.5, 0.5, 0.51, null], "900 K": [0.51, 0.51, 0.52, null]}, "seebeck_mass_in_electron_masses": {"300 K": [0.49, 0.49, 0.49, null], "600 K": [0.49, 0.49, 0.5, null], "900 K": [0.49, 0.5, 0.5, null]}, "highest_power_factor_over_relaxation_time_1e10_W_per_m_K2_s": {"300 K": 2.9, "600 K": 8.2, "900 K": 15}, "doping_at_that_power_factor_per_cm3": {"300 K": 3e+19, "600 K": 9e+19, "900 K": 2e+20}, "seebeck_coefficient_at_that_power_factor_microvolt_per_K": {"300 K": -131, "600 K": -132, "900 K": -132}, "gap_of_these_bands_eV": 9.45}, "structure": {"cell": {"a": 8.271}, "sites": [["Rb", "8c", 0.25, 0.25, 0.25], ["Na", "4a", 0, 0, 0], ["Al", "4b", 0.5, 0.5, 0.5], ["F", "24e", 0.2794, 0, 0]], "relaxed_in": "r²SCAN", "starting_structure": "a calculated one from the Materials Project"}, "ground_state": {"method": "r²SCAN", "program": "dft", "energy_above_hull_meV_per_atom": 0, "magnetic_order": "none"}, "notes_on_the_results": {"notes": ["The bands are r²SCAN's, corrected by a fit to HSE06's own levels at 38 k-points. Near the edges the fit misses a point that is left out of it by about 1 meV, on average.", "The bands have a gap of 9.45 eV, against a gap of 8.14 eV in r²SCAN with spin–orbit coupling.", "Within 0.3 eV of their bottom, the conduction bands have minima at Γ (one valley).", "A null Seebeck coefficient at one doping is where the Fermi level would lie over 0.5 eV beyond the gap, which wasn't calculated."]}, "run_times": {"this_property": ["r²SCAN+SOC single point with band energies, 3 runs (10 atoms, 4×4×4 k-mesh): from 8 s (bands at 8 k-points) to 15 s (bands at 7 k-points) on 4 vCPUs (AMD EPYC), summing to 35 s.", "r²SCAN+SOC single point with band energies (10 atoms, 4×4×4 k-mesh, bands at 38 k-points): 10 s on 16 vCPUs (AMD EPYC).", "Gaussian-process model of a hybrid's correction to the bands, 3 runs: 1 to 3 s each on 4 vCPUs (Intel Xeon), summing to 5 s.", "HSE06+SOC single point with band energies, 2 runs (10 atoms, 4×4×4 k-mesh, light settings): 42 s (bands at 18 k-points) and 44 s (bands at 12 k-points) on 16 vCPUs (AMD EPYC).", "BoltzTraP2, band interpolation and Boltzmann transport (10 atoms, 10 bands, 37 irreducible k-points): 7 s on 4 vCPUs (Intel Xeon).", "BoltzTraP2, band interpolation and search for valleys (10 atoms, 10 bands, 37 irreducible k-points): 2 s on 4 vCPUs (Intel Xeon).", "Together these used 29 vCPU-minutes."]}}